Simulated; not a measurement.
{"formula": "ZnS", "space_group": "P6_3mc", "property": "point defect", "of": {"defect": "F on S's site", "site": ["S", "2b", "1/3", "2/3", 0.1752]}, "method": {"name": "HSE06 supercell at one k-point, with the atoms held where r²SCAN left them after a search in PBEsol, and corrected for its size", "program": "VASP 6.6.1, with our DFT code for the band gap and the permittivities, and pydefect 0.10.1 for the correction", "known_error": "Twenty donors' levels were 0.13 eV from measured ones on average, but the eight deeper than 0.1 eV were 0.3 off and the worst 1.2."}, "notes": ["Only the nearest neighbours are listed, so longer bonds may be left out.", "The remaining notes are on the crystal's structure and ground state.", "The gap in r²SCAN is typically 20 to 30% too narrow, by our tests."], "caution": "Some of these results are doubtful; see the notes after them.", "values": {"host_band_gap_eV": 3.38, "stable_charges": [1, -1], "transition_levels": [{"charges": "+1/-1", "above_valence_band_eV": 2.68, "below_conduction_band_eV": 0.7}]}, "structure": {"cell": {"a": 3.811, "c": 31.137}, "sites": [["Zn", "2a", 0, 0, 0], ["Zn", "2a", 0, 0, 0.2002], ["Zn", "2b", "1/3", "2/3", 0.1001], ["Zn", "2b", "1/3", "2/3", 0.4001], ["Zn", "2b", "1/3", "2/3", 0.8001], ["S", "2a", 0, 0, 0.0749], ["S", "2a", 0, 0, 0.2751], ["S", "2b", "1/3", "2/3", 0.1752], ["S", "2b", "1/3", "2/3", 0.475], ["S", "2b", "1/3", "2/3", 0.8751]], "relaxed_in": "r²SCAN", "starting_structure": "a measured one from the Crystallography Open Database"}, "ground_state": {"method": "r²SCAN", "program": "our DFT code", "energy_above_hull_meV_per_atom": 0, "magnetic_order": "none"}, "notes_on_the_results": {"notes": ["Charges from +1 to −1 were calculated, in a supercell of 180 atoms whose images lie 11.4 Å apart. There, at one mean-value k-point, away from Γ, VASP relaxed 15 defect structures with PBEsol, and then, with r²SCAN, the best at each charge that the defect held. A relaxation stops, often at its first step in the second functional, once it is predicted to gain under 4 meV more in the first or 8 meV in the second, and that gain is counted. One that runs out of steps may have up to 50 meV left. The size correction (after Kumagai and Oba) uses a static permittivity of 8.5 to 8.6 by axis. Of three sites it is on the one that is lowest at a charge of +1, by 0.00 and 0.02 eV in PBEsol. Its other charges were started only there, and on another site its levels may differ. Of the five sites that S has, only three were calculated.", "VASP then ran HSE06 on four of the defect's structures and on the perfect cell, with the atoms held. Those are the states that were stable in r²SCAN or might become so, and the hybrid hasn't tested any other charge. The valence-band top is the perfect cell's highest level, moved by r²SCAN's step from its k-point to the true top, and the gap of 3.4 eV is HSE06's by our DFT code.", "As the Fermi level rises through the gap, the defect's charge goes from +1 to −1. (+1/−1) lies 2.68 eV above the valence-band top and 0.70 eV below the conduction-band bottom. It takes more than one electron at once (negative U), and there the charge 0 lies 0.24 eV higher.", "Counting from the valence-band top, the study from r²SCAN's energies, in the same gap, has (+1/−1) at 2.59 eV.", "At a charge of +1, it has 3 Zn at 2.19 to 2.21 Å, where S had 4 Zn at 2.33 Å (of which 1 Zn is now 3.31 Å away), and lies 0.5 Å off the site. At a charge of −1, it has 3 Zn at 1.98 to 2.43 Å, where S had 4 Zn at 2.33 Å (of which 1 Zn is now 3.02 Å away), and lies 1.1 Å off the site, and one Zn atom has moved 0.9 Å towards the defect's site.", "HSE06 often makes so wide a gap too narrow, by a few tenths of an eV or, in the widest, by over 2 eV, so levels may lie further from one edge or both than is given, and one just inside the true gap may be missed.", "Another form of this crystal is 1 meV per atom lower, so this one may be unstable to a distortion that this supercell can't hold."]}, "run_times": {"this_property": ["Our DFT code, r²SCAN single point (20 atoms, 36 k-points): 9 s on 4 vCPUs (AMD EPYC).", "Our DFT code, HSE06 single point (20 atoms, 36 k-points): 36 s on 16 vCPUs (AMD EPYC).", "Our DFT code, r²SCAN single point with band energies (20 atoms, 64 k-points, bands at 4 k-points): 15 s on 4 vCPUs (AMD EPYC).", "Our DFT code, r²SCAN DFPT Γ-point phonons, permittivity and Born charges with their ground state (20 atoms, 49 k-points, further k-points of its own for the field's response): 92 s on 16 vCPUs (AMD EPYC).", "pydefect, finite-size charge corrections, 24 runs: 3 to 8 s each on 4 vCPUs, summing to 99 s.", "Its runs, timed or not, include those on the perfect crystal, and the semilocal search for the defect's structures."]}}